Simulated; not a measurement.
{"formula": "CoPaI6", "space_group": "P-31m", "property": "band gap", "method": {"name": "HSE06, without phonons or spin–orbit coupling, but for the values that name the coupling", "program": "dft", "known_error": "In our tests on 44 magnetic insulators of 3d metals, HSE06 missed the measured gap, mostly an edge of absorption, by 0.7 eV on average, and was usually too wide."}, "notes": ["Whether the gap is direct is judged in the zone of the magnetic cell, which is twice as large as the crystal's primitive cell and folds its bands.", "That is with the moments along c, and is only an estimate, since a magnet's band edges may be other states in the two methods.", "The remaining notes are on the crystal's structure and ground state.", "Few compounds of Pa have been made, so a missing competing phase is likelier than usual.", "r²SCAN+U+rVV10 can choose the wrong magnetic order, or give one to a crystal that really has none."], "caution": "The crystal's structure or ground state is in some doubt; see the notes after the results.", "structure": {"cell": {"a": 7.266, "c": 6.713}, "sites": [["Co", "1a", 0, 0, 0], ["Pa", "1b", 0, 0, 0.5], ["I", "6k", 0.3247, 0, 0.2387]], "relaxed_in": "r²SCAN+U+rVV10 (U = 2.3 eV on Co)", "starting_structure": "a calculated one from the Alexandria database"}, "values": {"band_gap_eV": 1.56, "gap_type": "indirect", "least_direct_gap_eV": 1.6, "band_gap_with_spin_orbit_eV": 1.44, "sizes_of_the_largest_moments_within_atomic_spheres_μB": {"Co": 2.1, "Pa": 0.17}}, "ground_state": {"method": "r²SCAN+U+rVV10", "program": "dft", "energy_above_hull_meV_per_atom": 0, "band_gap_eV": 1.13, "band_gap_with_spin_orbit_eV": 1.01, "magnetic_order": "antiferromagnetic", "kind_of_order_is_decided_in_this_method": false}, "notes_on_the_results": {"notes": ["The gap with spin–orbit coupling is HSE06's, less the 0.12 eV that the coupling takes from the gap in r²SCAN+U+rVV10 on this structure.", "The remaining notes are on the crystal's structure and ground state.", "The crystal's relaxation moved far from the starting structure.", "The crystal's relaxation began in space group P-1 with 8 atoms in the primitive cell, and ended within 0.03 Å of the higher symmetry of space group P-31m.", "The lowest calculated mixture of competing phases rests on the fitted energy of Co, with which that metal's compounds are usually off by 0.1 eV for each of its atoms, and seldom by over 0.3. Alloys and other metal-rich compounds of Co are left out in r²SCAN+U+rVV10, and one of them might lower the mixture.", "The magnetic order is undecided, since the lowest states are too close to rank with confidence.", "The ground state's band edges weren't searched for again with spin–orbit coupling, so its gap with that may be too wide."]}, "run_times": {"this_property": ["HSE06 single point with band energies (16 atoms, 12 k-points, bands at 7 k-points, spin-polarised): 18 min on 32 vCPUs (Intel Xeon).", "PBEsol+U single point (16 atoms, 4 k-points, spin-polarised): 23 s on 4 vCPUs (Intel Xeon).", "HSE06 single point (16 atoms, 12 k-points, spin-polarised): 8.0 min on 32 vCPUs (Intel Xeon).", "Together these used 14 vCPU-hours."]}}